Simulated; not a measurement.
{"formula": "Bi8Se3", "space_group": "R-3m", "property": "surface energy and work function", "of": {"face": "(0 1 -1 2)", "termination": "half a plane of Se, with Bi at 0.40 Å beneath it as cut"}, "method": {"name": "r²SCAN+rVV10 on a slab", "program": "dft", "known_error": "In our r²SCAN tests, work functions were 0.2 eV too low on average and up to 0.7 (37 faces of 16 crystals), and five elements' mean surface energies within 21% of measurement; compounds' are untested."}, "notes": ["The surface stress is rough: in our test on one face of a metal, it went from 0.8 to 1.9 N/m with the mesh and the thickness.", "Layers, chains or molecules can stay where the learned potential left them, with forces under the limit, so the outer atoms' moves are unsure.", "The cut leaves half of one plane on each side, and a face that ends in a whole plane can have very different values.", "The slab is bare and stoichiometric. A learned potential (PET-OMat) chose its cut and starting positions, from which r²SCAN+rVV10 relaxed it, with its middle held. A reconstruction may have been missed, and no other thickness was tried.", "The values leave out spin–orbit coupling."], "caution": "Some of these results are doubtful; see the notes after them.", "values": {"surface_energy_J_per_m2": 0.64, "work_function_eV": 4.21, "tensile_surface_stress_averaged_over_directions_N_per_m": 0.1, "outer_atoms_move_out_from_slab_middle_A": {"Se": -0.32}}, "structure": {"cell": {"a": 4.368, "c": 64.606}, "sites": [["Bi", "6c", 0, 0, 0.0873], ["Bi", "6c", 0, 0, 0.1797], ["Bi", "6c", 0, 0, 0.3609], ["Bi", "6c", 0, 0, 0.4467], ["Se", "3a", 0, 0, 0], ["Se", "6c", 0, 0, 0.2833]], "relaxed_in": "r²SCAN+rVV10", "starting_structure": "a calculated one, made by putting other elements into a structure from the Materials Project or the Crystallography Open Database and relaxing it with the learned potential PET-OMat", "slab": {"atoms": 66, "thickness_A": 11.3, "surface_cell": {"a": 8.74, "b": 21.68, "gamma": 90.0}}}, "ground_state": {"method": "r²SCAN+rVV10", "program": "dft", "energy_above_hull_meV_per_atom": 7, "magnetic_order": "none"}, "notes_on_the_results": {"notes": ["Relaxing forms new Bi–Se bonds of 2.61 Å in place of severed ones.", "It moves Se atoms by up to 1.9 Å, so the values are of a face that has rearranged, and may no longer end as it was cut.", "The cut breaks 5.3 Bi–Bi (3.03 Å) and 5.3 Bi–Se (2.91 to 3.09 Å) bonds per nm², besides 2.1 Bi–Bi (3.62 Å) and 2.1 Bi–Se (3.49 Å) contacts, for the two new faces together.", "Another cut of this face gives 0.56 J/m², as the mean of its two sides.", "The remaining notes are on the crystal's structure and ground state.", "The ground state's bands, in r²SCAN+rVV10, touch or overlap only slightly, and that functional can close a real gap.", "Spin–orbit coupling takes the ground state's density of states at the Fermi level from 0.06 to 0.13 per eV per atom."]}, "run_times": {"this_property": ["The learned potential PET-OMat, first guess at the structure, which DFT may not use (11 atoms): 7 s on 4 vCPUs (AMD EPYC).", "The learned potential PET-OMat, screening and relaxations of candidate slabs, 3 runs (at most 128 atoms): from 74 s (1 face) to 6.2 min (15 faces) on 16 vCPUs, summing to 9.7 min.", "r²SCAN+rVV10 relaxation in a fixed cell, 7 runs (cell with vacuum): from 19 s (11 atoms, 81 k-points, 5 steps) to 11 min (66 atoms, 10 k-points, 12 steps) on 16 vCPUs, summing to 19 min.", "r²SCAN+rVV10 single point, 11 runs: from 6 s (11 atoms, 169 k-points, cell with vacuum) to 5.9 min (66 atoms, 21 k-points, cell with vacuum) on 16 vCPUs, summing to 14 min.", "Together these used 11 vCPU-hours.", "These runs were for 7 cuts of its faces together."]}}